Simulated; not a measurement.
{"formula": "EuTiO3", "space_group": "Pm-3m", "property": "relaxed structure and ground state", "method": {"name": "optB88-vdW", "program": "VASP 6.6.1", "in_general": "The crystal is relaxed with density functional theory in VASP, a plane-wave PAW code, using optB88-vdW, a nonlocal van der Waals functional, with spin. DFT starts from a learned potential's guess (PET-MAD or PET-OMat) where that lies near the starting structure, and from the starting structure too where the guess goes far. A few collinear magnetic orders are tried wherever a moment survives, and the relaxation keeps the starting symmetry unless such an order lowers it. All this is at 0 K, for perfectly ordered crystals, without zero-point energy, spin–orbit coupling or a Hubbard U. VASP gives the energies, forces and stresses, and our own optimiser moves the atoms and the cell, with the stress corrected for the finite cutoff.", "caveats": ["The ground state's runs didn't search the filling of the open d or f shell, so a state of lower energy, perhaps with a gap, may have been missed."]}, "caution": "Some of these results are doubtful; see the notes after them.", "structure": {"cell": {"a": 3.913}, "sites": [["Eu", "1a", 0, 0, 0], ["Ti", "1b", 0.5, 0.5, 0.5], ["O", "3c", 0, 0.5, 0.5]], "relaxed_in": "optB88-vdW", "starting_structure": "a measured one from the Crystallography Open Database", "before_relaxation": {"space_group": "Pm-3m", "cell": {"a": 3.905}, "sites": [["Eu", "1a", 0, 0, 0], ["Ti", "1b", 0.5, 0.5, 0.5], ["O", "3c", 0, 0.5, 0.5]]}}, "values": {"volume_Å3_per_atom": 11.98, "density_g_per_cm3": 6.87, "formation_energy_eV_per_atom": -3.464, "band_gap_eV": 0.0, "magnetic_order": "antiferromagnetic", "net_spin_moment_μB_per_formula_unit": 0.0, "largest_atomic_spin_moment_μB": 6.62}, "measured": ["Measured at an unlisted temperature: a = 3.905 Å (Brous et al., Acta Crystallographica 6, 67, 1953; COD 2310755). The relaxed volume is 0.6% larger."], "notes_on_the_results": {"notes": ["Relaxed EuTiO₃: space group Pm-3m, 5 atoms in the primitive cell, 11.98 Å³ per atom, 6.87 g/cm³", "Neighbours: Eu has 12 O at 2.77 Å [EuO₁₂ cuboctahedron]. Ti has 6 O at 1.96 Å [TiO₆ octahedron]. O has 2 Ti at 1.96 Å (180° apart) and 4 Eu at 2.77 Å. The shortest Eu–Ti distance is 3.39 Å, Eu–Eu 3.91 Å and Ti–Ti 3.91 Å.", "Formation energy: −3.464 eV per atom, from bcc Eu (space group Im-3m, antiferromagnetic in optB88-vdW), hcp Ti (space group P6_3/mmc) and O₂ molecules.", "Magnetism: undecided, since the lowest states are too close to rank with confidence. One has a net moment of 6.9 μB per formula unit, and the results here are for another, which is antiferromagnetic, with no net moment. Spins are opposed in all of the Eu–Eu pairs at 3.91 Å and in none at 5.53 Å. The spins form alternating (111) layers, 2.3 Å apart. The pairs that O bridges at over 140° are Eu–O–Eu at 5.53 Å (180°), all parallel. The moments within atomic spheres, whose radii are about 0.4 of each atom's shortest bond and so grow with it, are Eu ±6.62 μB.", "This is the lowest state found from 16 collinear starts. On the structure relaxed from parallel spins, rougher runs with fewer k-points give the states these energies in meV per Eu, by the share of Eu–Eu pairs that are opposed: this order (all at 3.91 Å and none at 5.53 Å), −7.5; parallel, 0; 2/3 at 3.91 Å and 2/3 at 5.53 Å, +3.2; 1/3 at 3.91 Å and 2/3 at 5.53 Å, +5.9. With the full k-points, and relaxed only where that promised a gain, this state lies 5.9 meV per Eu below parallel spins. This order promised next to none, so its structure is the one to which the parallel start relaxed.", "Band gap (optB88-vdW): none, as the valence and conduction bands overlap, by at least 0.04 eV. The density of states at the Fermi level, averaged over about 0.1 eV, is 0.55 per eV per atom. But optB88-vdW puts europium's filled 4f states too high, which often closes a gap. The electrons here nearly fill whole bands, so the real crystal may well be a semiconductor."], "on_the_method": {"caveats": ["The density of states at the Fermi level, averaged over about 0.1 eV, is 0.55 per eV per atom. But optB88-vdW puts europium's filled 4f states too high, which often closes a gap."]}}, "run_times": {"this_calculation": ["VASP, optB88-vdW single point, 22 runs (spin-polarised): from 24 s (5 atoms, 256 k-points, light settings) to 2.2 min (10 atoms, 7×7×7 k-mesh) on 16 vCPUs, summing to 19 min.", "VASP, optB88-vdW single point, 3 runs (20 atoms, 64 k-points, spin-polarised, light settings): 2.8 to 3.0 min each on 32 vCPUs, summing to 8.8 min.", "The learned potential PET-OMat, finite-difference Hessian to precondition DFT's relaxation (5 atoms): 13 s on 4 vCPUs (Intel Xeon).", "VASP, optB88-vdW relaxation (5 atoms, 500 k-points, spin-polarised, 3 steps): 2.2 min on 16 vCPUs (AMD EPYC).", "VASP, optB88-vdW single point with band energies (10 atoms, 7×7×7 k-mesh, bands at 45 k-points, spin-polarised): 4.1 min on 16 vCPUs (Intel Xeon).", "Together these used 11 vCPU-hours."]}}